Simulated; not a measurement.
{"formula": "La2YIr9", "space_group": "R-3m", "property": "relaxed structure and formation energy", "method": {"name": "r²SCAN", "program": "dft", "known_error": "On alloys and other crystals with few anions or none in our tests, it missed measured formation enthalpies by 0.05 eV per atom and volumes by 1.5% on average. Its competing phases and elements may have used any of our builds. Put on one zero, their energies agreed within 0.13 meV per atom in nine of ten, but about one magnetic run in fifty ended in another state."}, "notes": ["A learned potential took the relaxation's first steps, and DFT finished it. No distortion of lower symmetry was looked for, except any that an order of spins or orbitals brings, so the crystal may be unstable against one.", "The values with spin–orbit coupling rest on a further run, with no atom moved. All the others leave it out.", "The hull is built from a list of measured and predicted phases of these elements, in the same method. Most of those were relaxed by a learned potential and then loosely by DFT, which in a few left the potential's cell as it was.", "In our tests the cohesive energies of 22 transition metals missed by 0.4 eV per atom on average, and a compound carries its elements' errors in proportion.", "The states at the Fermi level are averaged over about 0.1 eV.", "A label such as Ir1 counts that element's sites, in the structure's order.", "The formation energy is relative to double hcp La, hcp Y (ferromagnetic in r²SCAN, unlike the real metal; the moments lower that metal by about 40 meV per Y atom) and fcc Ir.", "Our list of phases has no other structure of this formula, so none was compared."], "values": {"formation_energy_eV_per_atom": -0.575, "energy_above_hull_meV_per_atom": 36, "cohesive_energy_eV_per_atom": 6.92, "band_gap_eV": 0.0, "states_at_fermi_level_per_eV_per_atom": 0.8, "unenhanced_sommerfeld_coefficient_mJ_per_K2_per_mol_of_atoms": 1.89, "density_g_per_cm3": 15.91, "volume_Å3_per_atom": 18.24, "magnetic_order": "none", "formation_energy_with_spin_orbit_eV_per_atom": -0.58, "band_gap_with_spin_orbit_eV": 0.0, "states_at_fermi_level_with_spin_orbit_per_eV_per_atom": 0.79, "dimensions_of_bonding": 3, "is_polar": false, "nearest_neighbours_Å": {"Ir–Ir": 2.6, "Y–Ir": 3.08, "La–Ir": 3.11}, "neighbours": {"La": "12 Ir (6 at 3.11, 3 at 3.16 and 3 at 3.43 Å), 3 La at 3.40 Å and 1 Y at 3.72 Å", "Y": "18 Ir (6 at 3.08 and 12 at 3.40 Å) and 2 La at 3.72 Å", "Ir1": "6 Ir at 2.78 Å and 6 La at 3.16 Å [icosahedron]", "Ir2": "9 Ir (3 at 2.60, 3 at 2.64 and 3 at 3.08 Å) and 3 Y at 3.08 Å", "Ir3": "7 Ir at 2.60 to 2.78 Å, 3 La (2 at 3.11 and 1 at 3.43 Å) and 2 Y at 3.40 Å [icosahedron]"}, "lowest_mixture_of_other_formulas": [{"formula": "LaY2Ir9", "space_group": "R-3m", "share_of_atoms": 0.5, "formation_energy_eV_per_atom": -0.636, "structure_is_from": "Alexandria"}, {"formula": "LaIr2", "space_group": "Fd-3m", "share_of_atoms": 0.375, "formation_energy_eV_per_atom": -0.781, "structure_is_from": "the Materials Project"}, {"formula": "Ir", "share_of_atoms": 0.125}], "energy_above_that_mixture_meV_per_atom": 36}, "structure": {"cell": {"a": 5.329, "c": 26.696}, "sites": [["La", "6c", 0, 0, 0.1394], ["Y", "3a", 0, 0, 0], ["Ir", "3b", 0, 0, 0.5], ["Ir", "6c", 0, 0, 0.3317], ["Ir", "18h", 0.1646, 0.8354, 0.4127]], "relaxed_in": "r²SCAN", "before_relaxation": {"source": "a calculated one from the Alexandria database", "space_group": "R-3m", "cell": {"a": 5.358, "c": 26.839}, "sites": [["La", "6c", 0, 0, 0.1395], ["Y", "3a", 0, 0, 0], ["Ir", "3b", 0, 0, 0.5], ["Ir", "6c", 0, 0, 0.3319], ["Ir", "18h", 0.1649, 0.8351, 0.4131]]}}, "notes_on_the_results": {"notes": ["No lower state came from starting with parallel or opposed spins."]}, "run_times": {"relaxation_and_ground_state": ["The learned potential PET-MAD, first guess at the structure, which DFT may not use (12 atoms): 15 s on 4 vCPUs (AMD EPYC).", "r²SCAN single point, 10 runs (12 atoms): from 12 s (49 k-points, spin-polarised) to 31 s (196 k-points, spin-polarised, light settings) on 4 vCPUs, summing to 3.6 min.", "r²SCAN single point, 2 runs (12 atoms, 196 k-points, spin-polarised, light settings): 20 to 21 s each on 16 vCPUs (AMD EPYC).", "r²SCAN relaxation (12 atoms, 196 k-points, 5 steps): 11 s on 16 vCPUs (AMD EPYC).", "r²SCAN single point with band energies (12 atoms, 242 k-points, bands at 150 k-points): 15 s on 16 vCPUs (AMD EPYC).", "r²SCAN single point with density of states (12 atoms, 108 k-points, 864-point k-mesh for the density of states): 9 s on 16 vCPUs (AMD EPYC).", "r²SCAN+SOC single point with density of states (12 atoms, 108 k-points, 864-point k-mesh for the density of states): 25 s on 16 vCPUs (AMD EPYC).", "Together these used 42 vCPU-minutes."]}}